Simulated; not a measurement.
{"formula": "MgCuIn2", "space_group": "Cmcm", "property": "relaxed structure and formation energy", "method": {"name": "r²SCAN", "program": "dft", "known_error": "On alloys and other crystals with few anions or none in our tests, it missed measured formation enthalpies by 0.05 eV per atom and volumes by 1.5% on average. Its competing phases and elements may have used any of our builds. Put on one zero, their energies agreed within 0.13 meV per atom in nine of ten, but about one magnetic run in fifty ended in another state."}, "notes": ["A learned potential took the relaxation's first steps, and DFT finished it. No distortion of lower symmetry was looked for, except any that an order of spins or orbitals brings, so the crystal may be unstable against one.", "The hull is built from a list of measured and predicted phases of these elements, in the same method. Most of those were relaxed by a learned potential and then loosely by DFT, which in a few left the potential's cell as it was.", "In our tests the cohesive energies of 22 transition metals missed by 0.4 eV per atom on average, and a compound carries its elements' errors in proportion.", "The states at the Fermi level are averaged over about 0.1 eV.", "The formation energy is relative to hcp Mg, fcc Cu and tetragonal In.", "Our list of phases has no other structure of this formula, so none was compared."], "values": {"formation_energy_eV_per_atom": -0.094, "energy_above_hull_meV_per_atom": 20, "cohesive_energy_eV_per_atom": 2.7, "band_gap_eV": 0.0, "states_at_fermi_level_per_eV_per_atom": 0.26, "unenhanced_sommerfeld_coefficient_mJ_per_K2_per_mol_of_atoms": 0.61, "density_g_per_cm3": 6.56, "volume_Å3_per_atom": 20.1, "magnetic_order": "none", "dimensions_of_bonding": 3, "is_polar": false, "nearest_neighbours_Å": {"Cu–In": 2.69, "Mg–Cu": 2.8}, "neighbours": {"Mg": "3 Cu (1 at 2.80 and 2 at 3.03 Å) and 10 In (4 at 3.22, 2 at 3.29 and 4 at 3.32 Å)", "Cu": "6 In (2 at 2.69 and 4 at 2.72 Å) and 3 Mg (1 at 2.80 and 2 at 3.03 Å)", "In": "3 Cu (1 at 2.69 and 2 at 2.72 Å), 4 In (1 at 2.92, 1 at 3.04 and 2 at 3.12 Å) and 5 Mg (2 at 3.22, 1 at 3.29 and 2 at 3.32 Å)"}, "lowest_mixture_of_other_formulas": [{"formula": "MgCu2In2", "space_group": "P-3m1", "share_of_atoms": 0.417, "formation_energy_eV_per_atom": -0.12, "structure_is_by_analogy": true}, {"formula": "MgIn", "space_group": "P4/mmm", "share_of_atoms": 0.333, "formation_energy_eV_per_atom": -0.136, "structure_is_from": "the Materials Project"}, {"formula": "CuIn2", "space_group": "Fm-3m", "share_of_atoms": 0.25, "formation_energy_eV_per_atom": -0.078, "structure_is_by_analogy": true}], "energy_above_that_mixture_meV_per_atom": 20}, "structure": {"cell": {"a": 4.245, "b": 9.926, "c": 7.631}, "sites": [["Mg", "4c", 0, 0.0647, 0.25], ["Cu", "4c", 0, 0.7825, 0.25], ["In", "8f", 0, 0.3582, 0.0507]], "relaxed_in": "r²SCAN", "before_relaxation": {"source": "a calculated one from the Alexandria database", "space_group": "P2_1/m", "cell": {"a": 4.181, "b": 7.949, "c": 5.373, "beta": 110.48}, "sites": [["Mg", "2e", 0.0627, 0.25, 0.1277], ["Cu", "2e", 0.7788, 0.25, 0.5535], ["In", "4f", 0.3517, 0.0506, 0.7172]]}}, "notes_on_the_results": {"notes": ["The crystal's relaxation began in space group P2_1/m with 8 atoms in the primitive cell, and ended within 0.03 Å of the higher symmetry of space group Cmcm.", "The relaxed crystal is itself among the listed phases, one built by analogy.", "No moments survive from a start with parallel spins."]}, "run_times": {"relaxation_and_ground_state": ["The learned potential PET-MAD, first guess at the structure, which DFT may not use (8 atoms): 15 s on 4 vCPUs (Intel Xeon).", "r²SCAN single point, 3 runs (8 atoms): from 10 s (224 k-points, light settings) to 19 s (224 k-points, spin-polarised, light settings) on 4 vCPUs (Intel Xeon), summing to 43 s.", "r²SCAN relaxation, 3 runs (8 atoms): from 11 s (252 k-points, 6 steps) to 25 s (540 k-points, 6 steps) on 16 vCPUs (AMD EPYC), summing to 51 s.", "r²SCAN single point with band energies (8 atoms, 288 k-points, bands at 416 k-points): 14 s on 16 vCPUs (AMD EPYC).", "Together these used 21 vCPU-minutes."]}}